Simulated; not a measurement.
{"formula": "Sr4Ru6O18F", "space_group": "I23", "property": "Mössbauer parameters", "of": {"nucleus": "99Ru"}, "method": {"name": "r²SCAN", "program": "dft", "known_error": "In our tests its isomer shifts missed 11 measured ones by 0.06 mm/s on average, of a range of 1.9."}, "notes": ["The parameters are for atoms at rest. Velocities are for the γ ray of 89.4 keV. The coupling is eQVzz, for the excited level's tabulated quadrupole moment Q of +231 mb (Stone, IAEA, INDC(NDS)-0833, 2021).", "The hyperfine field rests on the calculated magnetic order, leaves out its orbital and dipolar parts, which can be as large, and isn't given as a value. In our tests on two oxides, with parallel spins, it was 0.9 and 2.9 times the measured one.", "The isomer shift is against Ru metal, from the density at the nucleus by a straight line that is fitted to the measured shifts of 11 sites. Four of those are complex ions, which we calculated in salts of our own choice. We haven't compared this nucleus's calculated couplings with measured ones.", "The gradients are those of the magnetic state, whose order, uneven filling of the orbitals or slight distortion can give a site a gradient or an asymmetry that the structure's symmetry forbids.", "The gradient at Ru depends on how its open d shell is filled, which spin–orbit coupling, left out here, can change. In our tests on four salts of Fe with nearly degenerate d orbitals, the splittings were mostly 1.6 to 3 times too large.", "The remaining notes are on the crystal's structure and ground state.", "Without a U, r²SCAN can turn an insulating oxide or halide with moments into a metal.", "r²SCAN can give a metal moments that are too large, or that the real one lacks, and can choose the wrong order."], "caution": "The crystal's structure or ground state is in some doubt; see the notes after the results.", "structure": {"cell": {"a": 9.125}, "sites": [["Sr", "8c", 0.1646, 0.1646, 0.1646], ["Ru", "12e", 0.1394, 0.5, 0], ["O", "12d", 0.3353, 0, 0], ["O", "24f", 0.0114, 0.2894, 0.6481], ["F", "2a", 0, 0, 0]], "relaxed_in": "r²SCAN", "starting_structure": "a guess, made by putting other elements into another crystal's structure, and relaxing or resizing it with learned potentials"}, "values": {"sites": {"Ru": {"isomer_shift_mm_per_s": 0.07, "quadrupole_coupling_mm_per_s": -0.34, "Vzz_1e21_V_per_m2": -4.33, "asymmetry": 0.15, "Vzz_axis": "towards a neighbouring O", "contact_hyperfine_field_T": null}}}, "ground_state": {"method": "r²SCAN", "program": "dft", "energy_above_hull_meV_per_atom": 4, "magnetic_order": "antiferromagnetic", "kind_of_order_is_decided_in_this_method": false}, "notes_on_the_results": {"notes": ["At Ru the calculation gives a contact hyperfine field of size 27.8 T.", "By Löwdin's projections, Ru's d orbitals hold 6.09 electrons, and dxy + dx²−y² − (dxz + dyz)/2 − dz² is 0.00, with z along the axis of Vzz. These counts move charge from anions to cations, so they compare only between sites with like neighbours, and to about 0.03 electron. A positive imbalance makes Vzz more positive, but uneven p orbitals, which aren't counted, often outweigh it.", "The remaining notes are on the crystal's structure and ground state.", "The magnetic order is undecided, since the lowest states are too close to rank with confidence.", "The ground state's Fermi level lies about 0.2 eV above a gap of about 0.4 eV, with 2 electrons between them for every 58 atoms.", "The ground state leaves out spin–orbit coupling, which is strong on Ru, and can change or remove the moments, and with them the order and any gap."]}, "run_times": {"this_property": ["r²SCAN single point with electric field gradients, 2 runs (58 atoms, spin-polarised): 74 s (5×5×5 k-mesh) and 1.9 min (128 k-points) on 16 vCPUs (AMD EPYC).", "r²SCAN single point (58 atoms, 128 k-points, spin-polarised): 2.5 min on 16 vCPUs (AMD EPYC).", "Together these used 89 vCPU-minutes."]}}